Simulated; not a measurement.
{"formula": "MnFe2Zn6", "space_group": "C2/m", "property": "magnetocrystalline anisotropy and orbital moments", "method": {"name": "r²SCAN with spin–orbit coupling, in the projected form, by second variation, summed by tetrahedra, without the spins' canting", "program": "dft", "known_error": "On 20 ferromagnetic metals in our tests, given their measured structures and orders, it had the measured easy direction for 16 and the anisotropy constant within a factor of two for 10, but another order can reverse its sign. r²SCAN has no unique form for spins that can tilt. On 60 random magnets with small cells, in the DFT code but with smearing, older PAW data and coarser k-meshes, the spin–orbit part in its multicollinear form, which we trust less, differed from the projected form's by a median of 21%, and had the other sign for 6."}, "notes": ["The anisotropy field is 2K/M, the magnetic hardness is √(K/μ₀M²), and the bound on the energy product is for a coercivity as large as that field.", "The anisotropy is for 0 K, and includes the dipolar energy. We haven't tested the orbital moments against measurements.", "An element's sites are numbered as they come in the structure.", "The remaining notes are on the crystal's structure and ground state.", "r²SCAN puts the magnetic metals Cr, Fe and Co too low in energy beside many of their compounds, so one that has been made can seem unstable, most of all where that element is among its competing phases.", "r²SCAN can give a metal moments that are too large, or that the real one lacks, and can choose the wrong order."], "values": {"anisotropy_constant_MJ_per_m3": 0.077, "anisotropy_energy_meV_per_magnetic_atom": 0.019, "easy_axis": "[0.87 0 1]", "hard_axis": "[−0.82 0 1]", "direction_is_clear_of_the_k_point_error": true, "anisotropy_field_T": 0.23, "magnetic_hardness_parameter": 0.37, "bound_on_the_energy_product_kJ_per_m3": 110, "spin_magnetisation_T": 0.83, "orbital_moments_μB": {"spins along [0.87 0 1]": {"Mn": 0.013, "Fe": 0.05}, "spins along b": {"Mn": 0.012, "Fe": 0.052}}}, "structure": {"cell": {"a": 9.069, "b": 4.194, "c": 7.774, "beta": 125.24}, "sites": [["Mn", "2a", 0, 0, 0], ["Fe", "4i", 0.2239, 0, 0.9017], ["Zn", "4i", 0.1065, 0, 0.4401], ["Zn", "4i", 0.3334, 0, 0.3192], ["Zn", "4i", 0.4412, 0, 0.7815]], "relaxed_in": "r²SCAN", "starting_structure": "a calculated one from the Alexandria database"}, "ground_state": {"method": "r²SCAN", "program": "dft", "energy_above_hull_meV_per_atom": 60, "magnetic_order": "ferromagnetic"}, "notes_on_the_results": {"notes": ["Spin–orbit coupling is added to the collinear state by second variation. In r²SCAN the spin moments within atomic spheres are Mn 3.56, Fe 2.69, Zn2 −0.03, Zn3 −0.04 μB. The magnetic atoms are taken to be those of Mn and Fe.", "The easiest direction is [0.87 0 1]. Spins along b cost 0.0193 meV per magnetic atom more, and along [−0.82 0 1], the hardest, 0.0490. The barrier between the first two is K = 0.077 MJ/m³, to within about 0.008 from the k-points and how they are summed.", "In meV per magnetic atom, the energy along b less that along [0.87 0 1] is made of +0.078 from spin–orbit coupling in second variation with smearing, +0.000 from removing the smearing and −0.058 from the dipolar fields between the atoms (without a sample's shape). Half the change in each element's spin–orbit energy is Mn +0.004, Fe +0.068, Zn +0.005. That splits what two elements cause together equally between them, and would add up to the first part if second order were exact.", "Orbital moments are means over a site's atoms, projected on orthogonalised (Löwdin) atomic orbitals, in second variation, and positive where parallel to the atom's spin.", "The dipolar part is summed over the spin density of the run without spin–orbit coupling. It leaves out each atom's field on itself, taking an atom to be all the points that lie nearest to it. With touching spheres as the atoms, it would be −0.057 meV per magnetic atom, in place of −0.058.", "In its projected form, r²SCAN sees the spin density only along the direction that is being tested, so a tilt of the spins away from that direction has no exchange field. Symmetry lets the spins cant when they lie along some of these directions. The projected form leaves out the energy of that canting, which can exceed the whole anisotropy, and reverse its sign.", "The finest k-mesh has 2,592 points. The directions' energies are summed on it by tetrahedra, which have no smearing but converge more slowly with the k-mesh. The density, the spin and orbital moments and the elements' shares have a Gaussian smearing of 0.1 eV. The PAW data and the cutoff, of 561 eV, are the defaults of the DFT code."]}, "run_times": {"this_property": ["r²SCAN single point (9 atoms, 324 k-points, spin-polarised): 48 s on 4 vCPUs (Intel Xeon).", "NumPy and SciPy, dipolar sum over the spin density: 6 s on 4 vCPUs (Intel Xeon).", "r²SCAN single point with force-theorem magnetic anisotropy, continued from the converged state (9 atoms, 324 k-points, 2,592-point k-mesh for the non-self-consistent bands, spin-polarised): 6.5 min on 4 vCPUs (Intel Xeon).", "Together these used 30 vCPU-minutes."]}}